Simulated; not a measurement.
{"formula": "InAlSnF6", "space_group": "Cm", "property": "phonon spectrum", "method": {"name": "harmonic phonons by finite displacements in r²SCAN+rVV10", "program": "The DFT code for the forces and phonopy 4.13 for the interpolation, with our own scripts for the force constants and sums", "known_error": "In our tests of r²SCAN on insulators without moments, the highest optical frequency at Γ, without any longitudinal shift, was typically 1.3% from the measured one (91 crystals) and the entropy at 298 K 1.2% (62), with nine in ten within about 6 and 4%, but one soft polar mode was 30% too low."}, "notes": ["The force constants are from frozen waves at 6 distinct wavevectors, on a superlattice that is at least 9 Å across.", "The LO–TO splitting is from Born charges and ε∞ found by perturbation theory with r²SCAN.", "The optical frequencies at Γ are without the shift of the longitudinal modes.", "The sums over the modes are given whether or not the crystal survives to each temperature, and leave out anharmonicity and thermal expansion.", "An instability between the calculated wavevectors could be missed, as could a weak one to a uniform strain.", "The Debye temperature is that of a Debye spectrum with the same mean frequency, and can lie far from the usual one, which rests on the sound waves.", "The dispersion's lines are in the reciprocal axes of the conventional cell, and run from Γ up to the wave that doubles the primitive cell. A point with * is interpolated, which is least sure for the lowest branches, and can make a real mode imaginary. At ζ = 0 the longitudinal modes have their shift for that direction. On a superlattice under 10 Å across, a low mode with * can be off by half or more, as one was in our test of HfVGe. Here the interpolation may well make the lowest modes too soft.", "Wavevectors q are in the reciprocal axes of the conventional cell.", "The values leave out spin–orbit coupling.", "The remaining notes are on the crystal's structure and ground state.", "The gap of a halide in r²SCAN+rVV10 is typically 25 to 35% too narrow, by our tests."], "caution": "Some of these results are doubtful; see the notes after them.", "structure": {"cell": {"a": 9.117, "b": 6.019, "c": 4.92, "beta": 90.42}, "sites": [["In", "2a", 0, 0, 0], ["Al", "2a", 0.3351, 0, 0.4335], ["Sn", "2a", 0.6603, 0, 0.5322], ["F", "2a", 0.2013, 0, 0.6907], ["F", "2a", 0.4958, 0, 0.2008], ["F", "4b", 0.2395, 0.2162, 0.2507], ["F", "4b", 0.4477, 0.2078, 0.6101]], "relaxed_in": "r²SCAN+rVV10", "starting_structure": "a calculated one from the Alexandria database"}, "values": {"has_imaginary_modes": false, "highest_frequency_cm-1": 672, "optical_frequencies_at_gamma_cm-1": [61, 64, 65, 90, 112, 118, 124, 136, 179, 218, 244, 259, 279, 292, 310, 357, 360, 380, 382, 408, 527, 558, 560, 604], "highest_longitudinal_frequency_at_gamma_cm-1": 672, "frequencies_at_zone_boundary_cm-1": {"q = (1/2, 1/2, 1/2)": [36, 42, 52, 68, 70, 72, 86, 124, 135, 139, 148, 177, 208, 245, 255, 289, 302, 336, 356, 369, 379, 404, 419, 525, 563, 573, 610], "q = (1/2, 1/2, 0)": [36, 52, 54, 60, 66, 70, 90, 124, 137, 140, 148, 193, 222, 249, 255, 288, 311, 334, 352, 370, 377, 390, 424, 523, 558, 578, 641], "q = (1, 0, 0)": [36, 44, 63, 74, 81, 82, 93, 123, 134, 144, 147, 190, 214, 233, 251, 303, 315, 348, 354, 360, 391, 395, 428, 518, 556, 564, 643], "q = (0, 0, 1/2)": [42, 44, 45, 57, 61, 66, 93, 127, 131, 138, 149, 190, 211, 250, 253, 283, 294, 309, 357, 360, 379, 385, 423, 529, 559, 582, 625], "q = (1, 0, 1/2)": [53, 54, 61, 63, 84, 93, 94, 120, 121, 157, 160, 190, 204, 235, 244, 304, 309, 337, 360, 372, 381, 407, 430, 519, 561, 564, 615]}, "dispersion_cm-1": {"(ζ, 0, 0)": {"ζ = 0": [0, 0, 0, 61, 64, 65, 91, 115, 124, 134, 136, 218, 244, 255, 259, 291, 292, 310, 357, 360, 382, 382, 434, 527, 560, 562, 667], "ζ = 1/2*": [29, 32, 58, 58, 67, 75, 88, 117, 127, 138, 142, 217, 222, 238, 256, 299, 309, 325, 356, 361, 385, 388, 433, 523, 558, 562, 656], "ζ = 1": [36, 44, 63, 74, 81, 82, 93, 123, 134, 144, 147, 190, 214, 233, 251, 303, 315, 348, 354, 360, 391, 395, 428, 518, 556, 564, 643]}, "(0, ζ, 0)": {"ζ = 0": [0, 0, 0, 61, 65, 90, 92, 112, 118, 135, 179, 185, 235, 257, 259, 279, 295, 310, 359, 380, 382, 384, 408, 527, 558, 604, 633], "ζ = 1/2*": [37, 48, 57, 58, 74, 83, 87, 127, 132, 138, 163, 186, 210, 249, 254, 303, 308, 326, 351, 373, 380, 388, 421, 524, 558, 603, 618], "ζ = 1": [36, 44, 63, 74, 81, 82, 93, 123, 134, 144, 147, 190, 214, 233, 251, 303, 315, 348, 354, 360, 391, 395, 428, 518, 556, 564, 643]}, "(0, 0, ζ)": {"ζ = 0": [0, 0, 0, 61, 64, 80, 90, 115, 124, 136, 153, 189, 218, 244, 259, 280, 292, 310, 357, 362, 382, 387, 419, 527, 560, 586, 632], "ζ = 1/4*": [27, 29, 39, 53, 65, 74, 92, 124, 126, 136, 151, 190, 214, 247, 256, 282, 293, 310, 357, 361, 380, 387, 421, 528, 559, 584, 629], "ζ = 1/2": [42, 44, 45, 57, 61, 66, 93, 127, 131, 138, 149, 190, 211, 250, 253, 283, 294, 309, 357, 360, 379, 385, 423, 529, 559, 582, 625]}}, "density_of_states": {"bin_width_cm-1": 40, "percent_of_modes": [4, 16, 6, 14, 4, 5, 6, 8, 6, 11, 4, 0, 0, 5, 6, 3, 1]}, "mean_frequency_cm-1": 260, "mean_frequency_by_element_cm-1": {"In": 69, "Al": 445, "Sn": 108, "F": 286}, "debye_temperature_of_the_mean_frequency_K": 498, "widest_gap_cm-1": 80, "branch_groups": [{"branches": 7, "range_cm-1": [0, 99], "kinetic_energy_percent": {"In": 39, "F": 30, "Sn": 27}}, {"branches": 8, "range_cm-1": [108, 261], "kinetic_energy_percent": {"F": 81, "Sn": 12}}, {"branches": 8, "range_cm-1": [279, 438], "kinetic_energy_percent": {"F": 91}}, {"branches": 1, "range_cm-1": [518, 529], "kinetic_energy_percent": {"F": 92}}, {"branches": 3, "range_cm-1": [556, 672], "kinetic_energy_percent": {"Al": 56, "F": 43}}], "zero_point_energy_meV_per_atom": 48.3, "vibrational_free_energy_meV_per_atom": {"50 K": 47, "100 K": 44, "200 K": 27, "298 K": 1, "600 K": -116, "1000 K": -330}, "vibrational_entropy_J_per_K_mol_atoms": {"50 K": 4.5, "100 K": 10.6, "200 K": 21.0, "298 K": 28.9, "600 K": 44.8, "1000 K": 57.2}, "isochoric_heat_capacity_J_per_K_mol_atoms": {"50 K": 6.5, "100 K": 11.7, "200 K": 18.2, "298 K": 21.2, "600 K": 23.8, "1000 K": 24.5}, "isochoric_specific_heat_at_298_K_J_per_g_K": 0.509, "mean_on_site_force_constant_N_per_m": {"In": 42, "Al": 373, "Sn": 129, "F": 117}, "rms_displacement_along_one_axis_at_298_K_Å": null, "rms_displacement_along_one_axis_at_0_K_Å": null, "rms_displacement_by_axis_at_298_K_Å": null}, "ground_state": {"method": "r²SCAN+rVV10", "program": "dft", "energy_above_hull_meV_per_atom": 93, "magnetic_order": "none"}, "notes_on_the_results": {"notes": ["No mode is imaginary at the wavevectors that were calculated. Between them the interpolation dips to 14i cm⁻¹ in a few modes, which is probably its own error. Calculated directly at q = (1/6, 1/6, 0), where it gave 12i, the lowest mode is 12 cm⁻¹.", "The zone's boundary is listed only where a wave doubles the cell. The softest mode there has 48% of its kinetic energy on In, 39% on Sn and 11% on F. In moves furthest.", "The displacements are unsettled and may be far off, and the sums at 50 to 200 K are less sure than the rest, since they rest on the longest waves, which the interpolation makes too soft.", "The remaining notes are on the crystal's structure and ground state.", "The crystal's relaxation began in space group P1 with 9 atoms in the primitive cell, and ended within 0.03 Å of the higher symmetry of space group Cm."]}, "run_times": {"this_property": ["r²SCAN+rVV10 single point, 34 runs (9 atoms): from 11 s (96 k-points) to 19 s (150 k-points) on 4 vCPUs (AMD EPYC), summing to 7.8 min.", "r²SCAN+rVV10 single point, 129 runs: from 5 s (18 atoms, 48 k-points) to 38 s (54 atoms, 25 k-points) on 16 vCPUs (AMD EPYC), summing to 29 min.", "r²SCAN DFPT permittivity and Born charges with their ground state (9 atoms, 80 k-points, further k-points of its own for the field's response): 12 s on 16 vCPUs (AMD EPYC).", "phonopy, phonon spectrum and thermal properties from given force constants (9 atoms): 3 s on 4 vCPUs (AMD EPYC).", "phonopy, phonon density of states from given force constants (9 atoms): 3 s on 4 vCPUs (AMD EPYC).", "phonopy, phonon dispersion from given force constants (9 atoms): 2 s on 4 vCPUs (AMD EPYC).", "Together these used 8.4 vCPU-hours."]}}